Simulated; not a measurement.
{"formula": "YZn5Ga2", "space_group": "Immm", "property": "relaxed structure and formation energy", "method": {"name": "r²SCAN", "program": "dft", "known_error": "On alloys and other crystals with few anions or none in our tests, it missed measured formation enthalpies by 0.05 eV per atom and volumes by 1.5% on average. Its competing phases and elements may have used any of our builds. Put on one zero, their energies agreed within 0.13 meV per atom in nine of ten, but about one magnetic run in fifty ended in another state."}, "notes": ["A learned potential took the relaxation's first steps, and DFT finished it. No distortion of lower symmetry was looked for, except any that an order of spins or orbitals brings, so the crystal may be unstable against one.", "The hull is built from a list of measured and predicted phases of these elements, in the same method. Most of those were relaxed by a learned potential and then loosely by DFT, which in a few left the potential's cell as it was.", "In our tests the cohesive energies of 22 transition metals missed by 0.4 eV per atom on average, and a compound carries its elements' errors in proportion.", "The states at the Fermi level are averaged over about 0.1 eV.", "A label such as Zn1 counts that element's sites, in the structure's order.", "The formation energy is relative to hcp Y (ferromagnetic in r²SCAN, unlike the real metal; the moments lower that metal by about 40 meV per Y atom), hcp Zn and α-Ga.", "Our list of phases has no other structure of this formula, so none was compared."], "structure": {"cell": {"a": 3.958, "b": 7.093, "c": 9.625}, "sites": [["Y", "2a", 0, 0, 0], ["Zn", "2d", 0.5, 0, 0.5], ["Zn", "8l", 0, 0.1828, 0.3639], ["Ga", "4j", 0.5, 0, 0.2417]], "relaxed_in": "r²SCAN", "before_relaxation": {"source": "a calculated one from the Alexandria database", "space_group": "Immm", "cell": {"a": 3.979, "b": 7.223, "c": 9.75}, "sites": [["Y", "2a", 0, 0, 0], ["Zn", "2d", 0.5, 0, 0.5], ["Zn", "8l", 0, 0.1847, 0.3642], ["Ga", "4j", 0.5, 0, 0.2408]]}}, "values": {"formation_energy_eV_per_atom": -0.271, "energy_above_hull_meV_per_atom": 63, "cohesive_energy_eV_per_atom": 2.42, "band_gap_eV": 0.0, "states_at_fermi_level_per_eV_per_atom": 0.27, "unenhanced_sommerfeld_coefficient_mJ_per_K2_per_mol_of_atoms": 0.64, "density_g_per_cm3": 6.82, "volume_Å3_per_atom": 16.89, "magnetic_order": "none", "dimensions_of_bonding": 3, "is_polar": false, "nearest_neighbours_Å": {"Zn–Ga": 2.47, "Y–Ga": 3.05}, "neighbours": {"Y": "4 Ga at 3.05 Å and 10 Zn (8 at 3.27 and 2 at 3.55 Å)", "Zn1": "2 Ga at 2.49 Å, 8 Zn at 2.70 Å and 2 Y at 3.55 Å", "Zn2": "3 Ga (1 at 2.47 and 2 at 2.64 Å), 6 Zn (4 at 2.59 to 2.70 and 2 at 3.10 Å) and 2 Y at 3.27 Å", "Ga": "7 Zn (2 at 2.47, 1 at 2.49 and 4 at 2.64 Å) and 2 Y at 3.05 Å"}, "shortest_distances_of_other_pairs_Å": {"Y–Y": 3.96, "Ga–Ga": 3.96}, "lowest_mixture_of_other_formulas": [{"formula": "YZn11", "space_group": "I4_1/amd", "share_of_atoms": 0.5, "formation_energy_eV_per_atom": -0.232, "structure_is_by_analogy": true}, {"formula": "YZn2Ga2", "space_group": "I4/mmm", "share_of_atoms": 0.417, "formation_energy_eV_per_atom": -0.524, "structure_is_by_analogy": true}, {"formula": "Ga", "share_of_atoms": 0.083}], "energy_above_that_mixture_meV_per_atom": 63}, "notes_on_the_results": {"notes": ["No lower state came from starting with parallel or opposed spins."]}, "run_times": {"relaxation_and_ground_state": ["The learned potential PET-MAD, first guess at the structure, which DFT may not use (8 atoms): 14 s on 4 vCPUs (AMD EPYC).", "r²SCAN single point, 8 runs (8 atoms): from 8 s (288 k-points, light settings) to 15 s (675 k-points) on 4 vCPUs (AMD EPYC), summing to 89 s.", "r²SCAN single point, 4 runs (16 atoms, spin-polarised, light settings): from 8 s (160 k-points) to 11 s (150 k-points) on 16 vCPUs (AMD EPYC), summing to 37 s.", "r²SCAN relaxation (8 atoms, 288 k-points, 5 steps): 6 s on 16 vCPUs (AMD EPYC).", "r²SCAN single point with band energies (8 atoms, 320 k-points, bands at 286 k-points): 10 s on 16 vCPUs (AMD EPYC).", "Together these used 21 vCPU-minutes."]}}